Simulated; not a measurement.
{"formula": "Ba2LaCo2TaO8", "space_group": "P2/m", "property": "altermagnetism and spin splitting", "method": {"name": "r²SCAN+U (U = 2.3 eV on Co)", "program": "dft", "known_error": "Its classing of a given order agreed with a second analysis for all 137 antiferromagnets in our tests, so it is as sure as the calculated order and structure."}, "notes": ["The values leave out spin–orbit coupling.", "The remaining notes are on the crystal's structure and ground state.", "In our tests on oxides, the gap in r²SCAN with a U missed measured ones by 0.5 eV on average, and was about as often too wide as too narrow.", "r²SCAN+U can choose the wrong magnetic order, or give one to a crystal that really has none.", "With a U, an order of the d orbitals can distort a crystal far more than it really does."], "structure": {"cell": {"a": 4.033, "b": 4.026, "c": 11.835, "beta": 90.16}, "sites": [["Ba", "2m", 0.0066, 0, 0.3051], ["La", "1a", 0, 0, 0], ["Co", "2n", 0.4935, 0.5, 0.8459], ["Ta", "1h", 0.5, 0.5, 0.5], ["O", "1f", 0, 0.5, 0.5], ["O", "1g", 0.5, 0, 0.5], ["O", "2m", 0.4975, 0, 0.1308], ["O", "2n", 0.0031, 0.5, 0.8679], ["O", "2n", 0.4951, 0.5, 0.3351]], "relaxed_in": "r²SCAN+U (U = 2.3 eV on Co)", "starting_structure": "a calculated one from the Open Quantum Materials Database"}, "values": {"is_altermagnet": false, "largest_spin_moment_within_a_sphere_μB": 2.46}, "ground_state": {"method": "r²SCAN+U", "program": "dft", "energy_above_hull_meV_per_atom": 16, "magnetic_order": "antiferromagnetic"}, "notes_on_the_results": {"notes": ["In the calculated order, spins are opposed in all of the Co–Co pairs at 3.65 Å and in all at 4.03 Å. The real crystal's pattern can be another.", "It isn't an altermagnet, since a translation takes one spin's atoms to the other's, which makes the two spins' bands the same at every k-point. None of the orders that were searched is one.", "The remaining notes are on the crystal's structure and ground state.", "The crystal's structure is within 0.1 Å of space group P4/mmm.", "The crystal's relaxation began in space group P4/mmm with 14 atoms in the primitive cell, and didn't keep that symmetry."]}}